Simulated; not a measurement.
{"step": "Mo(CH3NCH2)* → Mo* + CH3NCH2*", "face": "Mo(321)", "about": "Part of a network of reactions for the thermal atomic layer deposition of Mo on itself. The slab was cut from the crystal at rev-vdW-DF2's lattice (a = 3.149 Å), and is 8.2 Å thick, with its lowest 45% of atoms held. It has narrow (110) terraces, between close-packed steps. In rev-vdW-DF2's tests of this slab with Cl, CO and an adatom, a finer k-mesh than the energies' moved an energy of adsorption by up to 0.02 eV (0.9%), a wider cell (where the site was the same) by 0.010 eV (0.5%), and more held layers by 0.007 eV (0.4%), where the percentages are of those energies' mean size.", "method": "Plane-wave PAW DFT in our DFT code. rev-vdW-DF2 made the structures and vibrations, from starts that learned potentials proposed, and r²SCAN+rVV10, optB88-vdW and RPBE are single points on those structures. optB88-vdW is close kin to rev-vdW-DF2, so their agreement shows little, and RPBE has no dispersion, so it binds large fragments too weakly. A star marks what is adsorbed. Each fragment is alone in its cell on a clean face, where a film that grows is crowded and rough. Energies are electronic, with no zero-point energy unless they say so. The slab is Mo66, with its lowest 30 atoms held, in a cell of 1.11 nm² by 25 Å, with a dipole correction. Its k-mesh is 2×2 shifted for structures and 3×3 for energies, which are extrapolated from a Gaussian smearing of 0.2 eV. Each energy had a search for lower electronic states. rev-vdW-DF2's also tested for a magnet, and the other methods have spin only where it found one. Wavenumbers are with the slab held still, so by the reduced mass the stretch of a bond to one of its atoms is too low, by up to about half where that atom is much the lighter. Reactants and products are each at their lowest found, and apart, from runs that aren't among those timed here. Atoms count as bonded within 1.22 times the sum of their covalent radii plus 0.1 Å, and hollows of different stacking aren't told apart.", "search": "The learned potential PET-MAD began 18 scans and 40 guesses with the bonds half made, and refined the lowest, which it also tried at 24 other places. Another learned potential climbed from 32 copies of the lowest tops. DFT tried 2 of the lowest paths, and a lower one may exist. Moves between sites and conformers are taken to be faster than the step. One calculator jumped between all these structures, which is the likely cause of any warning on its trajectory's energy.", "known_errors": ["Against 15 barriers of small molecules on Ru, Rh, Ir and NiAl, derived from measurements (three are those of functionals that match molecular beams, one of them RPBE), the mean absolute error was 0.41 eV (46% of the mean size) in rev-vdW-DF2, 0.50 (55%) in r²SCAN+rVV10, 0.35 (39%) in optB88-vdW and 0.16 (18%) in RPBE. On average rev-vdW-DF2 put the 7 from the gas 0.56 eV (77%) too low, the 5 splittings on the surface 0.29 eV (31%) too low and the 3 recombinations 0.28 eV (22%) too high. In rev-vdW-DF2, 29 differences between them of over 0.2 eV (0.87 on average) were 58% off, and 86% had the right sign. So rev-vdW-DF2 missed our pass mark (0.2 eV and 25%, with differences under 50% off and 85% right in sign). RPBE met it. Trends between faces are barely tested. No measured case had a halogen, a precursor or a large ligand, or was on Mo or a silicide.", "In all 26 whole reactions that were checked against tabulated enthalpies (of metal halides, carbonyls and RuO₄), all four methods put the way from the gaseous precursor to the film too far uphill, by a mean 1.6 to 1.9 eV a molecule (47% to 57% of the mean size). Their spread doesn't show this error, and how it's shared among the steps is unknown.", "A random 162 steps were searched again on PET-MAD alone, about three times as hard and from another seed. In rev-vdW-DF2 its top was over 0.1 eV lower (about 14% of a typical barrier) in 24, and that much higher in 11. Only 10 of the lower ones were converged saddles that lead to the products, and those were at most 0.5 eV lower.", "As a test of the program alone, VASP made r²SCAN+rVV10 single points on the same structures for 1099 steps of smaller fragments without spin. Its barriers differed from our DFT code's by a mean 0.004 eV (0.6% of their mean size), and by at most 0.03."], "top_above_the_reactants_eV": {"r²SCAN+rVV10": 0.36, "optB88-vdW": 0.28, "RPBE": 0.36}, "reaction_energy_eV": {"rev-vdW-DF2": 0.03, "r²SCAN+rVV10": 0.06, "optB88-vdW": 0.06, "RPBE": 0.12, "range": "0.09 eV, of values near zero (0.03 eV without RPBE)", "signs": "too near zero to tell"}, "rates": {"about": "By transition-state theory, at kT/h over the highest in free energy of the top and the two sides, with no tunnelling, diffusion or count of equivalent paths. Where two fragments meet, a constant is per site, and is to be multiplied by both coverages. The adsorbate's atoms vibrate harmonically on a rigid slab, with imaginary modes and those under 50 cm⁻¹ raised to that, which understates the entropy of what is loosely bound.", "°C": [200, 300, 400], "forward": {"rev-vdW-DF2_zero_point_change_to_the_top_eV": -0.04, "rev-vdW-DF2_prefactor_over_the_top_at_300_°C_per_s": "5.0e+12", "log10_rate_constant_per_s": {"rev-vdW-DF2": [10.0, 10.5, 10.8], "r²SCAN+rVV10": [9.3, 9.9, 10.4], "optB88-vdW": [10.1, 10.6, 10.9], "RPBE": [9.3, 9.9, 10.4], "range": [0.8, 0.7, 0.5], "range_without_RPBE": [0.8, 0.7, 0.5]}}, "backward": {"rev-vdW-DF2_zero_point_change_to_the_top_eV": -0.02, "rev-vdW-DF2_prefactor_over_the_top_at_300_°C_per_s": "4.2e+12", "log10_rate_constant_per_s": {"rev-vdW-DF2": [10.0, 10.5, 10.8], "r²SCAN+rVV10": [9.6, 10.2, 10.5], "optB88-vdW": [10.4, 10.8, 11.1], "RPBE": [10.3, 10.7, 11.0], "range": [0.8, 0.6, 0.6], "range_without_RPBE": [0.8, 0.6, 0.6]}}}, "in_rev-vdW-DF2": {"apart": {"Mo(CH3NCH2)*": "Mo to 6 Mo; C to 2 Mo; N to 1 Mo", "Mo*": "Mo to 6 Mo", "CH3NCH2*": "C to 3 Mo; H to 1 Mo; N to 2 Mo"}, "along_the_path": {"before": {"eV_against_the_top_on_the_structures_mesh": -0.1, "parting_Mo1–C2_Å": 2.66, "bonded": "Mo to 6 Mo; C to 1 Mo; N to 2 Mo"}, "top": {"eV_against_the_top_on_the_structures_mesh": 0.0, "parting_Mo1–C2_Å": 3.19, "bonded": "Mo to 6 Mo; C to 2 Mo; N to 2 Mo"}, "after": {"eV_against_the_top_on_the_structures_mesh": -0.11, "parting_Mo1–C2_Å": 3.75, "bonded": "Mo to 6 Mo; C to 2 Mo; N to 2 Mo"}}, "at_the_top": {"bonds_to_the_slab_Å": {"Mo1–Mo(s)": [2.4, 2.57, 2.72, 2.85, 3.0, 3.05], "C2–Mo(s)": [2.38, 2.45], "N5–Mo(s)": [2.13, 2.15]}, "own_bonds_Å": {"C2–H3": 1.11, "C2–H4": 1.13, "C2–N5": 1.46, "N5–C6": 1.46, "C6–H7": 1.1, "C6–H8": 1.1, "C6–H9": 1.1}, "bader_charge_e": -0.93, "bader_charges_e": {"Mo1": -0.07, "C2": -0.04, "H3": 0.01, "H4": -0.05, "N5": -1.13, "C6": 0.32, "H7": 0.0, "H8": 0.01, "H9": 0.02}, "work_function_eV": {"clean": 4.45, "with_it": 4.02}, "d_band_centre_of_the_bonded_atoms_when_clean_eV": -0.18, "largest_move_of_a_slab_atom_Å": 0.12, "wavenumbers_cm-1": "109i 85 106 117 160 195 211 233 345 356 451 521 846 1020 1049 1093 1118 1157 1350 1390 1427 1437 2544 2891 2894 2947 3005", "structure_Å": "Mo1 0.00 0.00 0.70; C2 0.57 2.99 1.64; H3 -0.18 3.48 2.29; H4 0.67 1.93 2.00; N5 1.86 3.67 1.67; C6 2.31 4.21 2.96; H7 1.52 4.83 3.42; H8 2.54 3.38 3.66; H9 3.21 4.81 2.82; Mo(s) -0.90 0.13 -1.52; Mo(s) 1.13 -1.79 -1.43; Mo(s) 2.07 0.61 -0.70; Mo(s) 0.04 2.52 -0.63; Mo(s) -2.89 -0.70 0.02; Mo(s) -0.88 -2.48 0.04; Mo(s) 1.00 4.87 0.11; Mo(s) 3.06 2.95 0.06"}}, "run_times": ["a search for a fragment's poses with the learned potential PET-MAD (75 atoms): 280 s on 16 vCPUs (AMD EPYC).", "a search for a step's saddles with the learned potential PET-MAD (75 atoms): 1,149 s on 16 vCPUs (Intel Xeon).", "rev-vdW-DF2 search for a saddle and its ends in our DFT code, with the learned potential PET-MAD choosing the steps (75 atoms): 953 s on 16 vCPUs (Intel Xeon).", "rev-vdW-DF2 relaxation of a slab in our DFT code (66 atoms): 29 s on 16 vCPUs (AMD EPYC).", "rev-vdW-DF2 single point on a slab in our DFT code, with a search for lower electronic states, 3 runs (66 to 75 atoms): 16 to 1,331 s each on 16 vCPUs (AMD EPYC, Intel Xeon).", "r²SCAN+rVV10 single point on a slab in our DFT code, with a search for lower electronic states, 2 runs (66 to 75 atoms): 117 to 156 s each on 16 vCPUs (AMD EPYC).", "optB88-vdW single point on a slab in our DFT code, with a search for lower electronic states, 2 runs (66 to 75 atoms): 36 to 70 s each on 16 vCPUs (AMD EPYC).", "RPBE single point on a slab in our DFT code, with a search for lower electronic states, 2 runs (66 to 75 atoms): 34 to 96 s each on 16 vCPUs (AMD EPYC, Intel Xeon).", "searches for saddles and their ends with a learned potential, and not DFT (75 atoms): 31 s on one shared H100.", "rev-vdW-DF2 force constants of an adsorbate by finite differences in our DFT code, 2 runs (75 atoms): 512 to 973 s each on 16 vCPUs (Intel Xeon)."]}